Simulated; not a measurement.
{"material": "AlN with Mg on 16.7% of the cation sites and Ta on 8.33% of the cation sites, as a (0001) film at 0% biaxial strain", "series": ["AlN with 2n Mg on cation sites and n Ta on cation sites, in a cell of 48 formula units, as a film at 0% strain: the number n changes", "AlN with 8 Mg on cation sites and 4 Ta on cation sites, in a cell of 48 formula units, as a film: the strain changes"], "method": "Plane-wave PAW DFT in our DFT code, with static nuclei, in a neutral periodic cell of 48 formula units, Al36Mg8Ta4N48. Structures were searched with the learned potential PET-MAD, which also proposed the steps, and relaxed on r²SCAN+rVV10's forces at the k-point (¼, ¼, ¼). Values in r²SCAN, PBEsol and LDA are each relaxed again in that functional, on its own lattice, and HSE06's are single points on the r²SCAN+rVV10 structures. Energies, gaps and charges are taken on four k-points that include Γ, after a search for lower electronic states, which also tries spin in the main method, and in the others if the gap is narrow. A gap is between the last filled and the first empty level there, a defect's included. The smooth cutoff is centred at 570 eV, or 510 eV in HSE06. The film is a bulk cell with no surfaces, whose plane is held at this strain from the same composition's stress-free wurtzite phase (positive is tensile). Its height is free. The cations are in one fixed quasi-random arrangement. Coordinations are Hoppe's effective ones, with their weighted bond lengths. The layered structure is the wurtzite's own cell, relaxed with each column's mean buckling held at zero, so it needn't be a minimum. Two cells' levels are lined up by the mean electrostatic potential at their N atoms. There is no vibrational, surface or interface energy.", "known_errors": ["The checks against measurements give mean differences, for r²SCAN+rVV10 unless another method is named. Our marks were set beforehand. A value's is in brackets, and changes between compositions or stresses have to be within 50% of their size, with 80% going the right way.", "The lattice constant a, against AlScN and GaScN films: 0.8% off on 13 values (mark 1%); the changes are 31% off; 9 of 9 go the right way. This met our marks.", "The ratio c/a, against AlScN, AlBN, GaScN and ZnMgO films: 0.9% off on 20 values (mark 1.5%); the changes are 33% off; 12 of 12 go the right way. This met our marks.", "The HSE06 gap, against AlScN, AlBN, AlYN and ZnMgO films: 12% off on 13 values (mark 10%); the changes are 39% off; 7 of 8 go the right way. This missed our marks.", "The dopant's share past which rock salt is lower than wurtzite, against where it first appears in films: 33% off on 4 values (mark 25%). This missed our marks. It's 49% against 35 to 40% in AlScN, 37% against 58% in ZnMgO, and 19% against 30% in AlCrN.", "Other dopants weren't checked, nor the effects of vacancies or strain.", "VASP's r²SCAN+rVV10 differs by 1% on 7 energies (of 339 meV per formula unit on average).", "In undoped crystals, on 33 energies (of 350 meV per formula unit on average), the differences from the RPA are 3% for r²SCAN+rVV10, 5% for r²SCAN, 9% for PBEsol, 6% for LDA and 4% for HSE06.", "A doped cell's stress-free phases are searched twice, the second time harder. So a lower form may remain.", "Another quasi-random arrangement of the dopants changed 36 energies between phases by 5% on average, and 27 meV per formula unit at most."], "energy_over_the_wurtzite_phase_meV_per_formula_unit": {"layered hexagonal (held flat)": {"r²SCAN+rVV10": 317.0, "r²SCAN": 324.7, "PBEsol": 282.5, "LDA": 281.9, "HSE06": 318.0, "methods_agree_on_the_sign": "yes"}}, "lowest_of_these": {"r²SCAN+rVV10": "wurtzite", "r²SCAN": "wurtzite", "PBEsol": "wurtzite", "LDA": "wurtzite", "HSE06": "wurtzite"}, "changes": {"from": "AlN with Mg on 16.7% of the cation sites and Ta on 8.33% of the cation sites, stress-free", "the layered hexagonal (held flat) phase's energy over the wurtzite phase's, in meV per formula unit": {"r²SCAN+rVV10": 195.1, "r²SCAN": 191.7, "PBEsol": 189.8, "LDA": 197.7, "HSE06": 195.4, "methods_agree_on_the_sign": "yes"}, "the wurtzite phase's gap, in eV": {"r²SCAN+rVV10": 0.0, "r²SCAN": 0.0, "PBEsol": 0.0, "LDA": 0.01, "HSE06": 0.0, "methods_agree_on_the_sign": "too close to tell"}, "the wurtzite phase's last filled and first empty levels, in eV": {"HSE06": [0.0, 0.0]}}, "phases": {"wurtzite": {"search": "PET-MAD relaxed 17 starts, of which 17 kept this phase, and r²SCAN+rVV10 refined 1.", "r²SCAN+rVV10": {"a_A": 3.18, "c_A": 5.024, "c_over_a": 1.58, "mean_u": 0.3846, "least_and_most_buckling_of_a_column_A": [0.39, 0.68], "volume_per_cation_site_A3": 21.99, "by_element": {"Al": {"coordination": 3.9, "bond_A": 1.894, "bader_charge_e": 2.5}, "Mg": {"coordination": 3.9, "bond_A": 2.046, "bader_charge_e": 1.7}, "Ta": {"coordination": 3.9, "bond_A": 1.943, "bader_charge_e": 2.5}, "N": {"coordination": 3.9, "bond_A": 1.917, "bader_charge_e": -2.36}}, "mean_stress_in_the_plane_GPa": 0.0}, "r²SCAN": {"a_A": 3.184, "c_A": 5.033}, "PBEsol": {"a_A": 3.189, "c_A": 5.03}, "LDA": {"a_A": 3.163, "c_A": 4.986}, "gap_eV": {"r²SCAN+rVV10": 2.34, "r²SCAN": 2.35, "PBEsol": 1.99, "LDA": 1.98, "HSE06": 3.17}}, "layered hexagonal (held flat)": {"r²SCAN+rVV10": {"a_A": 3.18, "c_A": 4.429, "c_over_a": 1.393, "mean_u": 0.5, "least_and_most_buckling_of_a_column_A": [0.0, 0.0], "volume_per_cation_site_A3": 19.39, "by_element": {"Al": {"coordination": 3.6, "bond_A": 1.84, "bader_charge_e": 2.52}, "Mg": {"coordination": 4.1, "bond_A": 1.978, "bader_charge_e": 1.7}, "Ta": {"coordination": 4.1, "bond_A": 1.944, "bader_charge_e": 2.53}, "N": {"coordination": 3.7, "bond_A": 1.867, "bader_charge_e": -2.39}}, "mean_stress_in_the_plane_GPa": -30.4}, "r²SCAN": {"a_A": 3.184, "c_A": 4.444}, "PBEsol": {"a_A": 3.189, "c_A": 4.426}, "LDA": {"a_A": 3.163, "c_A": 4.377}, "gap_eV": {"r²SCAN+rVV10": 0.77, "r²SCAN": 0.79, "PBEsol": 0.49, "LDA": 0.43, "HSE06": 1.48}, "last_filled_and_first_empty_levels'_shifts_from_the_wurtzite_phase_eV": {"HSE06": [0.98, -0.71]}}}, "r²SCAN+rVV10_structure_of_the_wurtzite_phase": {"cell_A": [[9.539, 0.0, 0.0], [0.0, 11.015, 0.0], [0.0, 0.0, 10.047]], "fractional_positions": {"Al": "0.9994 0.0013 0.9975; 0.1609 0.2503 0.0002; 0.9970 0.1648 0.2476; 0.1570 0.4114 0.2516; 0.9975 0.0016 0.5003; 0.1582 0.2528 0.4930; 0.9922 0.1669 0.7523; 0.1562 0.4177 0.7551; 0.9974 0.4999 0.0005; 0.0019 0.6616 0.2545; 0.1629 0.9250 0.2562; 0.9955 0.4960 0.5023; 0.1561 0.7551 0.4984; 0.9918 0.6626 0.7516; 0.1590 0.9224 0.7564; 0.3322 0.1697 0.2592; 0.5032 0.4074 0.2550; 0.5056 0.2494 0.4909; 0.3336 0.4915 0.9996; 0.5062 0.7532 0.9901; 0.5027 0.9304 0.2579; 0.5066 0.7549 0.5008; 0.5069 0.9194 0.7527; 0.8308 0.2468 0.9994; 0.6696 0.1631 0.2520; 0.6714 0.9993 0.4997; 0.8337 0.2501 0.4996; 0.6744 0.1643 0.7507; 0.8341 0.4155 0.7512; 0.6673 0.4983 0.9938; 0.8401 0.7520 0.9910; 0.8360 0.9248 0.2524; 0.6731 0.4926 0.5070; 0.8394 0.7542 0.5032; 0.6773 0.6652 0.7537; 0.8358 0.9184 0.7527", "Mg": "0.1549 0.7554 0.9961; 0.3329 0.9997 0.0016; 0.5059 0.2507 0.0024; 0.3322 0.9984 0.4877; 0.5071 0.4153 0.7543; 0.3311 0.4899 0.4964; 0.6698 0.0002 0.9973; 0.8388 0.4098 0.2490", "Ta": "0.3309 0.1665 0.7384; 0.3297 0.6674 0.2496; 0.3321 0.6678 0.7525; 0.6716 0.6692 0.2447", "N": "0.0005 0.9999 0.1903; 0.1656 0.2483 0.1904; 0.9975 0.1647 0.4389; 0.1505 0.4132 0.4364; 0.9982 0.0037 0.6892; 0.1558 0.2552 0.6872; 0.9993 0.1690 0.9402; 0.1641 0.4167 0.9437; 0.0108 0.5071 0.1869; 0.1636 0.7527 0.2044; 0.9975 0.6640 0.4438; 0.1502 0.9120 0.4413; 0.9990 0.5002 0.6927; 0.1596 0.7516 0.6920; 0.9888 0.6577 0.9355; 0.1560 0.9243 0.9365; 0.3324 0.0022 0.2134; 0.5005 0.2455 0.2085; 0.3295 0.1816 0.4492; 0.5150 0.4149 0.4414; 0.3332 0.9924 0.6982; 0.5064 0.2396 0.6833; 0.3221 0.1773 0.9264; 0.5005 0.4282 0.9545; 0.3312 0.4957 0.1983; 0.4984 0.7570 0.1875; 0.3339 0.6789 0.4419; 0.5151 0.9099 0.4422; 0.3186 0.5044 0.7011; 0.5078 0.7465 0.6891; 0.3403 0.6607 0.9461; 0.5000 0.9056 0.9329; 0.6686 0.9974 0.2034; 0.8328 0.2367 0.1870; 0.6710 0.1637 0.4437; 0.8336 0.4153 0.4519; 0.6705 0.9977 0.6899; 0.8347 0.2512 0.6893; 0.6771 0.1712 0.9309; 0.8337 0.4158 0.9442; 0.6577 0.5060 0.1891; 0.8428 0.7519 0.1899; 0.6700 0.6655 0.4390; 0.8357 0.9149 0.4419; 0.6797 0.5079 0.6926; 0.8342 0.7523 0.6901; 0.6708 0.6678 0.9470; 0.8458 0.9105 0.9376"}}, "run_times": ["one phase's search with PET-MAD, and its r²SCAN+rVV10 relaxations in our DFT code, 2 runs (96 atoms): 186 to 250 s each on 8 vCPUs (AMD EPYC).", "one phase's r²SCAN+rVV10 relaxations in our DFT code as a clamped film, with starts and steps from PET-MAD (96 atoms): 181 s on 8 vCPUs (Intel Xeon).", "one route's r²SCAN+rVV10 relaxations and elastic bands in our DFT code, with starts and steps from PET-MAD (96 atoms): 1,323 s on 8 vCPUs (Intel Xeon).", "r²SCAN+rVV10 single points in our DFT code, with a search for lower electronic states and Bader charges (96 atoms): 1,714 s on 8 vCPUs (Intel Xeon).", "the phases, bands and saddle relaxed again in r²SCAN, in our DFT code, with steps from PET-MAD (96 atoms): 984 s on 8 vCPUs (Intel Xeon).", "r²SCAN single points in our DFT code, with a search for lower electronic states (96 atoms): 190 s on 8 vCPUs (AMD EPYC 9755).", "the phases, bands and saddle relaxed again in PBEsol, in our DFT code, with steps from PET-MAD (96 atoms): 844 s on 8 vCPUs (Intel Xeon).", "PBEsol single points in our DFT code, with a search for lower electronic states (96 atoms): 394 s on 8 vCPUs (AMD EPYC).", "the phases, bands and saddle relaxed again in LDA, in our DFT code, with steps from PET-MAD (96 atoms): 424 s on 8 vCPUs (AMD EPYC).", "LDA single points in our DFT code, with a search for lower electronic states (96 atoms): 412 s on 8 vCPUs (Intel Xeon).", "HSE06 single points in our DFT code, with a search for lower electronic states (96 atoms): 55 s on one H100."]}